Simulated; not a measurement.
{"formula": "NaNiUS3", "space_group": "Cmcm", "property": "plasma frequency and Fermi velocity", "method": {"name": "r²SCAN", "program": "The DFT code and BoltzTraP2 26.3.1", "known_error": "In our tests on 28 metals, its plasma frequencies missed the measured ones by 13% in the median and were mostly too high, most of all in the magnets Fe and FeSn, at 1.7 and 2.6 times the measured."}, "notes": ["BoltzTraP2 interpolated the bands from 396 irreducible k-points. The sums over the Fermi surface are at 300 K, without spin–orbit coupling. The plasma frequency is Drude's, unscreened. All electrons are taken to have one mean free path λ, which isn't calculated. Correlations that make electrons heavier are left out.", "In reality an actinide's 5f bands are much changed by spin–orbit coupling and by correlation, which are left out, so these figures are only a rough guide wherever those bands reach the Fermi level.", "These are the figures of the magnetic order that is given, and can change much with that order.", "The remaining notes are on the crystal's structure and ground state.", "A partly filled 5f shell has several states in r²SCAN, and a calculation can end in one that is up to 0.1 eV per atom above the lowest, with another gap and another ranking of the magnetic orders.", "The ground state's moments on uranium are the spins alone, without the orbital moments that spin–orbit coupling brings. The real moments on uranium, and their order, may be quite different, or they may vanish.", "r²SCAN puts the filled 5f levels of uranium too high and the empty ones too low, which can close a gap, and then makes its magnetic order unreliable.", "Without a U, r²SCAN can turn an insulating sulfide or selenide with moments into a metal, as r²SCAN did GaV₄S₈ in our tests, though most such metals had no gap in HSE06 either.", "r²SCAN can give a metal moments that are too large, or that the real one lacks, and can choose the wrong order."], "caution": "The crystal's structure or ground state is in some doubt; see the notes after the results.", "values": {"plasma_frequency_eV": 1.49, "rms_fermi_velocity_1e5_m_per_s": 2.52, "resistivity_times_mean_free_path_1e-16_ohm_m2": 56.8, "lowest_plasma_frequency_eV": 0.36, "highest_plasma_frequency_eV": 2.41, "resistivity_times_mean_free_path_along_best_axis_1e-16_ohm_m2": 21.9, "resistivity_times_mean_free_path_along_worst_axis_1e-16_ohm_m2": 911, "spin_polarisation_of_current_percent": 100}, "structure": {"cell": {"a": 3.852, "b": 12.714, "c": 10.196}, "sites": [["Na", "4c", 0, 0.2505, 0.25], ["Ni", "4c", 0, 0.5247, 0.25], ["U", "4a", 0, 0, 0], ["S", "4c", 0, 0.9289, 0.25], ["S", "8f", 0, 0.3666, 0.5757]], "relaxed_in": "r²SCAN", "starting_structure": "a calculated one from the Open Quantum Materials Database"}, "ground_state": {"method": "r²SCAN", "program": "dft", "energy_above_hull_meV_per_atom": 10, "magnetic_order": "ferrimagnetic", "kind_of_order_is_decided_in_this_method": false}, "notes_on_the_results": {"notes": ["The plasma frequency is 2.41 eV along a, 0.84 along c and 0.36 along b, with a root mean square of 1.49.", "The resistivity times λ is 21.9 × 10⁻¹⁶ Ω m² along a, 167 along c and 911 along b, with a harmonic mean of 56.8.", "The mean plasma frequency is 1.49 eV for the majority spin and 0.00 eV for the minority spin, which add in squares. In these sums the two spins have 0.28 and 0.00 states per eV and atom. With one relaxation time, the current's spin polarisation is 100%, in favour of the majority spin.", "The remaining notes are on the crystal's structure and ground state.", "The magnetic order is undecided, since the lowest states are too close to rank with confidence."]}, "run_times": {"this_property": ["r²SCAN single point with band energies, 5 runs (12 atoms, 480 k-points, spin-polarised): from 20 s (bands at 66 k-points) to 34 s (bands at 320 k-points) on 16 vCPUs (AMD EPYC), summing to 2.3 min.", "BoltzTraP2, band interpolation and Boltzmann transport, 3 runs (12 atoms, 11 bands): from 4 s (66 irreducible k-points) to 6 s (168 irreducible k-points) on 4 vCPUs (Intel Xeon), summing to 14 s.", "Together these used 38 vCPU-minutes."]}}